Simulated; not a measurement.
{"formula": "MgCN2", "space_group": "R-3m", "property": "large polarons", "method": {"name": "r²SCAN, by Fröhlich's model and Feynman's solution of it, from the band masses, the Born charges and the vibrations at Γ", "program": "dft", "known_error": "In our tests on six simple semiconductors and halides, the electrons' coupling lay within 20% of the value that follows from measurements in five (listed by Devreese, arXiv:cond-mat/0004497) and was half of it in CuCl (whose measured phonon we took from memory), and holes, edges of d or f bands and compounds of Pb, Bi or Po weren't tested."}, "notes": ["Masses are in electron masses, at the polar phonons' energy from each band edge, and α is the Fröhlich coupling. The model leaves out short-range forces, which can trap a carrier whatever its α.", "Here k is in the reciprocal vectors of the cell that is given.", "The remaining notes are on the crystal's structure and ground state.", "The gap in r²SCAN is typically 20 to 30% too narrow, by our tests."], "caution": "Some of these results are doubtful; see the notes after them.", "structure": {"cell": {"a": 3.264, "c": 14.125}, "sites": [["Mg", "3a", 0, 0, 0], ["C", "3b", 0, 0, 0.5], ["N", "6c", 0, 0, 0.4134]], "relaxed_in": "r²SCAN", "starting_structure": "a calculated one from the Materials Project"}, "values": {"electron_frohlich_coupling": 2.76, "electron_polaron_binding_meV": 204, "electron_polaron_mass_m_e": 1.8, "hole_frohlich_coupling": 3.45, "hole_polaron_binding_meV": 257, "hole_polaron_mass_m_e": 3.8, "mean_longitudinal_polar_phonon_meV": 71}, "ground_state": {"method": "r²SCAN", "program": "dft", "energy_above_hull_meV_per_atom": 0, "magnetic_order": "none"}, "notes_on_the_results": {"notes": ["ε∞ is 3.21 and ε₀ is 8.08, and 1/ε∞ − 1/ε₀, as a mean over directions, is 0.191. The longitudinal polar modes that screen most lie between 55 and 89 meV.", "Electrons, at the zone-boundary point k = (0.5, 0, 0.5): the conductivity mass is 0.95, and α uses ⟨√m⟩² = 1.0. Summed over the polar modes, α is 2.76, and with a mean phonon of 71 meV the length √(ħ/2mω) is 7.2 Å. The polaron is bound by 204 meV, and its mass is 1.8. By direction and band, the masses run from about 0.55 to 1.8 or more, so one mass stands for them only roughly.", "Holes, at the zone-boundary point k = (0, 0, 1.5): the conductivity mass is 1.7, and α uses ⟨√m⟩² = 1.6, over 2 bands. Summed over the polar modes, α is 3.45, and with a mean phonon of 71 meV the length √(ħ/2mω) is 5.8 Å. The polaron is bound by 257 meV, and its mass is 3.8. The bands' mixing, which is left out, would make the polaron heavier. By direction and band, the masses run from about 0.67 to 4.3 or more, so one mass stands for them only roughly. So heavy a carrier, with so short a length, may really be a small polaron, which this model doesn't describe.", "The remaining notes are on the crystal's structure and ground state.", "Learned potentials relaxed some other structures of this formula and put them higher, and DFT didn't calculate them, so one may still be lower."]}, "run_times": {"this_property": ["r²SCAN DFPT Γ-point phonons, permittivity and Born charges with their ground state (4 atoms, 196 k-points, 256-point k-mesh for the field's response in a reduced basis): 86 s on 4 vCPUs (Intel Xeon).", "r²SCAN single point with band energies, 2 runs (4 atoms, 196 k-points): 3 s (bands at 98 k-points) and 3 s (bands at 56 k-points) on 4 vCPUs (Intel Xeon).", "Together these used 6.1 vCPU-minutes."]}}